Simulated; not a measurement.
{"formula": "Li2NpF8", "space_group": "I4/mmm", "property": "effective masses", "method": {"name": "r²SCAN without spin–orbit coupling or phonons, as the bare bands' conductivity masses, averaged over each edge's carriers at 300 K", "program": "The DFT code and BoltzTraP2 26.3.1"}, "notes": ["A carrier's mass is the harmonic mean over directions.", "The distance to the next band is the least at one k-point, among the states within 0.1 eV of the edge.", "A density-of-states mass is that of one band with both spins which would hold as many carriers.", "The moments are held in their order, which a real crystal may have lost at 300 K. Another order, even of nearly the same energy, can halve or double a heavy mass.", "Values are capped at 50 mₑ. A heavier mass is only rough, and the interpolation's noise can make it far too light.", "In reality an actinide's 5f bands are much changed by spin–orbit coupling and by correlation, which are left out, so the figures for any edge that is made of them are only a rough guide.", "Coordinates of k are in the reciprocal axes of the conventional cell.", "The remaining notes are on the crystal's structure and ground state.", "A partly filled 5f shell has several states in r²SCAN, and a calculation can end in one that is up to 0.1 eV per atom above the lowest, with another gap and another ranking of the magnetic orders.", "The ground state's moments on neptunium are the spins alone, without the orbital moments that spin–orbit coupling brings. The real moments on neptunium, and their order, may be quite different, or they may vanish.", "r²SCAN puts the filled 5f levels of neptunium too high and the empty ones too low, so the real gap may be much wider than r²SCAN's, as it was by 1.5 to 2 eV in our tests of three dioxides.", "With spin–orbit coupling a gap in r²SCAN is usually too narrow, so it needn't be nearer the real one than the gap without.", "r²SCAN can choose the wrong magnetic order, or give one to a crystal that really has none."], "caution": "Some of these results are doubtful; see the notes after them.", "values": {"electron_mass_mₑ": 22, "electron_masses_by_direction_mₑ": {"in the ab plane": 29, "along c": 15}, "electron_density_of_states_mass_mₑ": 21, "effective_density_of_conduction_states_at_300_K_per_cm3": 2.5e+21, "conduction_bottom_at": "zone-boundary point k = (0.5, 0, 0.5)", "distance_to_the_next_conduction_band_of_its_spin_eV": 0.0, "distance_to_the_conduction_bottom_of_the_other_spin_eV": 0.74, "hole_mass_mₑ": 14, "hole_masses_by_direction_mₑ": {"in the ab plane": 9.4, "along c": "over 50"}, "hole_density_of_states_mass_mₑ": 10, "effective_density_of_valence_states_at_300_K_per_cm3": 8.5e+20, "valence_top_at": "zone-boundary point k = (0.5, 0.5, 0)", "distance_to_the_next_valence_band_of_its_spin_eV": 1.18, "distance_to_the_valence_top_of_the_other_spin_eV": 1.19}, "structure": {"cell": {"a": 5.167, "c": 10.025}, "sites": [["Li", "4d", 0, 0.5, 0.25], ["Np", "2a", 0, 0, 0], ["F", "16m", 0.2338, 0.2338, 0.1233]], "relaxed_in": "r²SCAN", "starting_structure": "a guess, made by putting other elements into a structure that a learned potential had relaxed, and scaling its cell"}, "ground_state": {"method": "r²SCAN", "program": "dft", "energy_above_hull_meV_per_atom": 144, "magnetic_order": "ferromagnetic", "kind_of_order_is_decided_in_this_method": false}, "notes_on_the_results": {"notes": ["Spin–orbit coupling, which is left out, takes much of r²SCAN's gap, so the real masses may be far from these, and even several times lighter.", "The conduction band comes within 0.02 eV of its bottom at the zone-boundary point k = (0.5, 0.5, 0) too.", "Holes, whose edge lies at the zone-boundary point k = (0.5, 0.5, 0): 9.44 mₑ in the ab plane and 2400 along c, with a harmonic mean of 14.1. Their density-of-states mass, that of one band with both spins which would hold as many carriers as all their valleys do, is 10.5 mₑ. At the edge's own wavevector, the next band of its spin lies 1.62 eV lower. Among the states within 0.1 eV of the edge, that vertical distance falls to about 1.18 eV. The other spin's edge lies about 1.19 eV lower.", "The gap of these bands, 0.78 eV, is well under HSE06's, 3.15, so their edges may be other states than the real ones, or have other shapes.", "The remaining notes are on the crystal's structure and ground state.", "The magnetic order is undecided, since the lowest states are too close to rank with confidence."], "on_the_method": {"known_error": "We have no test on magnets or on bands as narrow as its electrons' and holes', whose masses depend strongly on the functional, and whose real carriers often hop as small polarons."}}, "run_times": {"this_property": ["r²SCAN single point with band energies, 4 runs (11 atoms, 288 k-points, spin-polarised): from 10 s (bands at 48 k-points) to 27 s (bands at 320 k-points) on 16 vCPUs (Intel Xeon), summing to 69 s.", "BoltzTraP2, band interpolation and Boltzmann transport (11 atoms, 4 bands, 132 irreducible k-points): 4 s on 4 vCPUs (AMD EPYC).", "Together these used 19 vCPU-minutes."]}}